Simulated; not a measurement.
{"formula": "TlMnNpTe3", "space_group": "P2_1/m", "property": "magnetic ordering temperature, exchange couplings and magnons", "method": {"name": "r²SCAN linear response, with a classical Monte Carlo", "program": "The DFT code and UppASD 6.0.2", "known_error": "On insulators it came within a fifth of the measured ordering temperature for 10 of 16 in our first test, but within a quarter for only 3 of 11 in a second, where it gave 0.5 to 5 times the measured one."}, "notes": ["These values belong to the calculated collinear order, which may well not be the real one, and another order would have others.", "The spins are turned slightly, with all the electrons free to relax, and the energy is mapped on E = −Σ J e·e over pairs of unit vectors, so a positive J favours parallel spins.", "The response is on a k-mesh of 40 points, with 252 empty bands and a smearing of 0.05 eV.", "The Curie–Weiss temperature is much rougher than an ordering temperature, and can have the wrong sign where couplings compete.", "For Cr, Mn, Fe and Ni, r²SCAN's couplings are about 1.1 to 1.7 times too strong (judging by Alaei et al., arXiv:2504.15764). Classical spins order too low, which partly hides that in the temperature.", "The remaining notes are on the crystal's structure and ground state.", "A partly filled 5f shell has several states in r²SCAN, and a calculation can end in one that is up to 0.1 eV per atom above the lowest, with another gap and another ranking of the magnetic orders.", "The ground state's moments on neptunium are the spins alone, without the orbital moments that spin–orbit coupling brings. The real moments on neptunium, and their order, may be quite different, or they may vanish.", "With moments on an open 5f shell, the gap in r²SCAN+rVV10 was typically one to two thirds of HSE06's in our tests, both without spin–orbit coupling, which may narrow them.", "With spin–orbit coupling a gap in r²SCAN+rVV10 is usually too narrow, so it needn't be nearer the real one than the gap without.", "r²SCAN+rVV10 can choose the wrong magnetic order, or give one to a crystal that really has none."], "caution": "Some of these results are doubtful; see the notes after them.", "values": {"neel_temperature_K": null}, "structure": {"cell": {"a": 9.509, "b": 4.467, "c": 10.064, "beta": 104.47}, "sites": [["Tl", "2e", 0.1956, 0.25, 0.2207], ["Mn", "2e", 0.0791, 0.25, 0.5971], ["Np", "2e", 0.6709, 0.25, 0.1459], ["Te", "2e", 0.1015, 0.25, 0.8696], ["Te", "2e", 0.5508, 0.25, 0.8267], ["Te", "2e", 0.7895, 0.25, 0.4766]], "relaxed_in": "r²SCAN+rVV10", "starting_structure": "a calculated one from the Alexandria database"}, "ground_state": {"method": "r²SCAN+rVV10", "program": "dft", "energy_above_hull_meV_per_atom": 18, "magnetic_order": "antiferromagnetic", "kind_of_order_is_decided_in_this_method": false}, "notes_on_the_results": {"notes": ["Because of the f moments of Np, none of the figures below is given as a value.", "In this calculation it is an insulator. Its spins are Mn 4.77 and Np 3.94 μB, with what they induce around them. Spin–orbit coupling is left out, and the functional describes the f moments of Np badly, so what follows may be far from the truth.", "The chief couplings in meV, each with the first atom's number of such neighbours and how their spins lie: Mn–Mn −75.4 (2 at 3.10 Å, opposed), −15.9 (2 at 4.47 Å, parallel), −0.7 (2 at 8.90 Å, opposed); Mn–Np −13.6 (2 at 3.78 Å, opposed); Np–Np +3.0 (2 at 4.41 Å, parallel), +2.8 (2 at 4.47 Å, parallel).", "All of one atom's couplings add up to: Mn +148, Np +40.2 meV. In such a sum each counts as positive where it favours this order. The model fades them out between 7 and 14 Å, and each sum is of the faded ones, though the chief couplings are given whole. In the model, parallel spins lie 105 meV per spin above this order, with the structure held.", "In the model this order is stable against every small turn, so no spiral, canting or other order lies lower.", "In a classical Monte Carlo (UppASD) it orders at 121 K, against 490 K in mean field. In one direction its order has next to no stiffness, since its layers or chains are hardly coupled or since couplings cancel, and a lone layer or chain of such spins never quite orders. So the Monte Carlo's figure is only an estimate: the temperature at which the order spreads across the finite sample that was simulated, or across one of its layers. Whether and where the real crystal orders would depend on its anisotropy and on quantum fluctuations, which are left out. The Curie–Weiss temperature is −518 K for these classical spins.", "Magnons, by UppASD's linear spin-wave theory without anisotropy: their band is 49 meV wide, and long waves travel at 8.9 km/s in the fastest direction and 2.2 in the slowest.", "With the same couplings, quantum spins that all had one S would have mean-field and Curie–Weiss temperatures (S + 1)/S times as large as these classical ones. But the model's moments differ in size, and if the real spins do too, no such factor holds.", "The remaining notes are on the crystal's structure and ground state.", "The ground state's band edges weren't searched for again with spin–orbit coupling, so its gap with that may be too wide.", "Its orders lie further apart than couplings of spins could put them, mostly by their fillings of the 5f orbitals, so the order is in doubt."]}, "run_times": {"this_property": ["r²SCAN single point (24 atoms, 18 k-points, spin-polarised, light settings): 39 s on 16 vCPUs (Intel Xeon).", "r²SCAN single point with exchange couplings (24 atoms, 40 k-points, spin-polarised): 26 min on 32 vCPUs (Intel Xeon).", "UppASD, classical Heisenberg Monte Carlo temperature scan with the model's ground state and spin waves (8 spins and 444 couplings per cell, supercells of some thousands of spins): 15 s on 16 vCPUs (Intel Xeon).", "Together these used 14 vCPU-hours."]}}